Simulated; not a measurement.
{"formula": "SrFeF5", "space_group": "C2/c", "property": "magnetocrystalline anisotropy and orbital moments", "method": {"name": "r²SCAN with spin–orbit coupling, in the projected form, by second variation, without the spins' canting", "program": "dft", "known_error": "On insulators with first-row d³ or high-spin d⁵ ions in our tests, it missed the measured anisotropy by up to 0.35 meV per magnetic atom. On eight of those in the DFT code, second variation missed by up to 0.13 meV, which was half of that crystal's measured value, and gave the wrong sign for one with a tiny anisotropy. r²SCAN has no unique form for spins that can tilt. On 60 random magnets with small cells, in the DFT code but with older PAW data and coarser k-meshes, the spin–orbit part in its multicollinear form, which we trust less, differed from the projected form's by a median of 21%, and had the other sign for 6."}, "notes": ["These values belong to the calculated collinear order, which may well not be the real one, and another order would have others.", "The anisotropy is for 0 K, and includes the dipolar energy. We haven't tested the orbital moments against measurements.", "An element's sites are numbered as they come in the structure.", "The remaining notes are on the crystal's structure and ground state.", "In our tests on five chlorides and bromides, the gap in r²SCAN with a U was up to 1.5 eV too narrow. We have tested no fluoride, whose gap may be several eV too narrow.", "r²SCAN+U can choose the wrong magnetic order, or give one to a crystal that really has none."], "caution": "Some of these results are doubtful; see the notes after them.", "values": {"anisotropy_constant_MJ_per_m3": 0.068, "anisotropy_energy_meV_per_magnetic_atom": 0.047, "easy_axis": "b", "hard_axis": "[0.18 0 1]", "direction_is_clear_of_the_known_error": false, "orbital_moments_μB": {"spins along b": {"Fe": 0.012}, "spins along [1 0 0.27]": {"Fe": 0.01}}}, "structure": {"cell": {"a": 9.372, "b": 6.726, "c": 7.866, "beta": 114.91}, "sites": [["Sr", "4e", 0, 0.4533, 0.25], ["Fe", "4a", 0, 0, 0], ["F", "4e", 0, 0.064, 0.25], ["F", "8f", 0.0113, 0.2866, 0.9729], ["F", "8f", 0.2209, 0.0184, 0.613]], "relaxed_in": "r²SCAN+U (U = 2.5 eV on Fe)", "starting_structure": "a calculated one from the Alexandria database"}, "ground_state": {"method": "r²SCAN+U", "program": "dft", "energy_above_hull_meV_per_atom": 32, "magnetic_order": "antiferromagnetic"}, "notes_on_the_results": {"notes": ["In the calculated order, spins are opposed in all of the Fe–Fe pairs at 3.93 Å. The real crystal's pattern can be another.", "Spin–orbit coupling is added to the collinear state by second variation. In r²SCAN the spin moments within atomic spheres are Fe ±3.98, F2 ±0.09, F3 ±0.12 μB. This calculation leaves out the U, so its moments and gap differ from the ground state's. Without spin–orbit coupling, and on a rough k-mesh, the gap is about 2.5 eV.", "The easiest direction comes out as b. Spins along [1 0 0.27] cost 0.047 meV per magnetic atom more, and along [0.18 0 1], the hardest, 0.107. The barrier between the first two is K = 0.068 MJ/m³. K is less than semilocal functionals usually miss by in an insulator, so which direction is easier isn't settled.", "In meV per magnetic atom, the energy along [1 0 0.27] less that along b is made of +0.055 from spin–orbit coupling in second variation and −0.007 from the dipolar fields between the atoms (without a sample's shape). Half the change in each element's spin–orbit energy is Sr +0.004, Fe +0.020, F +0.028. That splits what two elements cause together equally between them, and would add up to the first part if second order were exact.", "Orbital moments are means over a site's atoms, projected on orthogonalised (Löwdin) atomic orbitals, in second variation, and positive where parallel to the atom's spin.", "The dipolar part is summed over the spin density of the run without spin–orbit coupling. It leaves out each atom's field on itself, taking an atom to be all the points that lie nearest to it. With touching spheres as the atoms, it would be −0.001 meV per magnetic atom, in place of −0.007.", "In its projected form, r²SCAN sees the spin density only along the direction that is being tested, so a tilt of the spins away from that direction has no exchange field. Symmetry lets the spins cant when they lie along some of these directions. The projected form leaves out the energy of that canting, which can exceed the whole anisotropy, and reverse its sign. Second variation in the multicollinear form, which includes canting but can also give an ion a false anisotropy, above all one of spin ½, would make the whole energy along [1 0 0.27] less that along b +0.019 meV per magnetic atom, in place of +0.047.", "The finest k-mesh has 384 points, with a smearing of 0.05 eV. The directions are compared by their free energies at that smearing. The PAW data and the cutoff, of 627 eV, are the defaults of the DFT code.", "The remaining notes are on the crystal's structure and ground state.", "The crystal lies 32 meV per atom above another structure of this formula, a measured one (COD 1525539) in space group P2_1/c."]}, "run_times": {"this_property": ["r²SCAN single point (14 atoms, 48 k-points, spin-polarised): 68 s on 4 vCPUs (Intel Xeon).", "NumPy and SciPy, dipolar sum over the spin density: 27 s on 4 vCPUs (Intel Xeon).", "r²SCAN single point with force-theorem magnetic anisotropy, continued from the converged state, 2 runs (14 atoms, 48 k-points, 384-point k-mesh for the non-self-consistent bands, spin-polarised): 8.9 to 9.4 min each on 4 vCPUs (Intel Xeon).", "Together these used 80 vCPU-minutes."]}}